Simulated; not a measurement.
{"formula": "Pd(IO3)2", "space_group": "Pbca", "property": "the gap and the moments in a hybrid functional", "method": {"name": "a hybrid functional, starting from the crystal as relaxed in r²SCAN+rVV10", "program": "dft", "settings": {"hybrid": "PBE0"}, "run_in": "PBE0", "as_run": ["The DFT code calculated the crystal as relaxed in r²SCAN+rVV10, with no atom moved, in PBE0, which has 25% exact exchange at every range, with the rest of exchange and correlation from PBE."], "in_general": "Bands and any moments are made self-consistent in the hybrid from the ground state's magnetic order, with atoms held and without spin–orbit coupling. The less a crystal screens, the more exact exchange it needs. In our tests against 125 nonmagnetic solids' measured gaps, HSE06 was mostly nearer where PBE0 gave under 5 eV, which averaged 0.5 too wide. PBE0 was nearer above. Beyond 6.5 eV both fell short. The DFT code gives the levels and the moments, and our own scripts find the band edges among them."}, "notes": ["The DFT code calculated the crystal as relaxed in r²SCAN+rVV10, with no atom moved, in PBE0, which has 25% exact exchange at every range, with the rest of exchange and correlation from PBE."], "structure": {"cell": {"a": 5.858, "b": 5.947, "c": 14.876}, "sites": [["Pd", "4a", 0, 0, 0], ["I", "8c", 0.0355, 0.076, 0.3482], ["O", "8c", 0.1178, 0.6764, 0.6054], ["O", "8c", 0.1849, -0.0138, 0.4495], ["O", "8c", 0.2429, 0.7216, 0.2853]], "relaxed_in": "r²SCAN+rVV10", "starting_structure": "a measured one from the Crystallography Open Database"}, "values": {"band_gap_by_PBE0_in_eV": 3.62}, "notes_on_the_results": {"notes": ["Band gap (PBE0): 3.62 eV, indirect, from the zone-boundary point k = (0.5, 0.5, 0.5) to a point near k = (0, 0.25, 0). The least direct gap is 3.79 eV, at a point near k = (0, 0.19, 0). r²SCAN+rVV10's own gap is 1.37 eV, and its least direct gap is 1.53 eV. Here k is in the reciprocal axes of the conventional cell."]}, "run_times": {"this_calculation": ["PBE0 single point with band energies (36 atoms, 36 k-points, bands at 7 k-points): 3.5 min on 32 vCPUs (Intel Xeon)."]}}